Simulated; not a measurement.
{"material": "amorphous SiO₂/largely crystalline HfO₂ with an oxide layer of 50% Ac and 50% Zr", "family": "dipole layers between amorphous silica and largely crystalline hafnia", "design": {"dopant": "Zr", "codopant": "Ac", "share": 50}, "added_cations_1e14_per_cm2": {"Ac": 3.63, "Zr": 3.63}, "method": "Learned potentials made this structure. NEP89 quenched the two films, and PET-MAD relaxed them, and then, with every mass set to 25 u, melted the middle of the stack at 5000 K, held it at 3200 K for 4.5 ps, cooled it to 1400 K in 9 ps and then to 100 K, and relaxed it. r²SCAN at 500 eV (PAW, Γ point, dipole correction) then relaxed it for up to 12 steps, towards 0.12 eV/Å. Atoms tagged 0 stayed where the potentials put them, and those tagged 2 moved as one body. The undoped stacks' and crystalline oxides' values were calculated beforehand in the DFT code, with the same PAW files. A threshold shift is the vacuum step of a blank, which is the same stack with a layer of HfO₂, less this stack's.", "check_against_measurements": "This method missed its check: for six elements, differences between mean shifts were 0.32 V off, where 0.25 was allowed and predicting no change gives 0.44. That supports a large change's direction, and not its size. The other quantities are unchecked. No measured shift was compared for Ac. No measured shift was compared for Zr.", "limits": "There is no silicon channel, gate metal or fixed charge, and the layer was put at the interface by hand. The potentials have no explicit long-range electrostatics. PET-MAD's energies favour large dipoles more than r²SCAN's do, so it probably exaggerates differences between layers. The slab's free faces can set its gap. The melt's height is fixed by an assumed volume for each oxide, which the added thickness mostly repeats.", "note": "This is one small glass. Its step scatters from glass to glass by 0.6 to 1.2 V, depending on the layer, so only the mean of many is a prediction. A state's shares are as the DFT code divides it among the atoms, and another division would give other shares.", "zero_of_the_shifts": "The blank only adds HfO₂ to HfO₂, which should shift nothing, yet its vacuum step lies 0.26 ± 0.05 V from that of the stack with no layer, for an unknown cause. So the zero of these shifts is unsure by about that much, and those from the blank were mostly more negative than the measured ones.", "threshold_shift_of_all_cells_V": {"mean": -0.488, "standard_error": 0.071, "cells": 126, "mean_from_the_stack_with_no_layer": -0.225}, "r2SCAN": {"vacuum_step_hafnia_less_silica_eV": 0.47, "slab_gap_eV": 2.176, "highest_filled_state_shares": {"O": 0.82, "Si": 0.0, "Hf": 0.01, "Ac": 0.17, "Zr": 0.0}, "lowest_empty_state_shares": {"O": 0.54, "Si": 0.46, "Hf": 0.0, "Ac": 0.0, "Zr": 0.0}, "threshold_shift_V": -1.836, "largest_force_left_eV_per_angstrom": 0.105, "dopants": {"Ac": {"effective_coordination_number": 5.0, "oxygen_bond_angstrom": 2.483, "share_of_its_oxygens_on_Si": 0.32, "share_of_its_oxygens_on_Hf": 0.58}, "Zr": {"effective_coordination_number": 5.31, "oxygen_bond_angstrom": 2.077, "share_of_its_oxygens_on_Si": 0.36, "share_of_its_oxygens_on_Hf": 0.64}}, "Si_O_Si_bridges": 40, "oxygens_on_one_Si": 15, "O_O_bonds": 0}, "structure_from_the_learned_potentials": {"cell_angstrom": [10.5, 10.5, 30.0], "elements": "O O O O O Si Si O Si Si Si Si O O O O O O Si O O O Si O Si Si O Si Si O O O O O O Si O O O O Si O O O O Si Si Si O O O Si Si Si O O O O O O O Si O O O Si O O Si Si O O Hf O O O Hf Hf O O O O Hf O O Hf O O Hf O Hf O O O Hf O O O O O Hf Hf O O O O O O O Hf O O O O O O O Hf Hf Hf Hf O O O O O Hf O O Hf Hf O O Hf Hf O O Hf Hf O Hf Hf O O O Ac O O O O O O Zr Zr O O O Zr Zr Ac Ac O O O O Ac", "tags": "0001110111010010110000111011001110100011000101001010110000100111100011111221121121211121112222111222211222222112111211222111222222121121121112211111111111111111111111", "positions_angstrom": [[0.65, 7.372, 8.81], [7.923, 1.244, 9.039], [8.606, 9.774, 6.026], [0.057, 3.364, 17.525], [2.941, 0.574, 11.068], [7.599, 7.204, 10.114], [7.054, 9.508, 6.468], [8.537, 10.021, 12.309], [8.646, 2.655, 9.126], [7.494, 8.78, 12.355], [3.577, 5.791, 7.401], [4.808, 8.411, 13.747], [9.646, 9.429, 8.333], [1.666, 3.479, 5.474], [9.101, 7.789, 10.255], [0.365, 2.667, 7.572], [0.312, 3.433, 12.623], [8.293, 7.426, 12.892], [6.63, 6.561, 7.204], [2.725, 1.775, 7.095], [2.504, 6.864, 6.801], [7.392, 6.573, 8.648], [10.338, 8.171, 17.934], [10.276, 9.224, 20.914], [8.448, 5.916, 12.268], [6.426, 0.661, 8.776], [3.644, 2.945, 9.924], [9.945, 0.22, 12.866], [10.016, 9.482, 6.765], [9.395, 3.806, 5.701], [9.538, 1.403, 13.934], [8.156, 4.73, 13.291], [6.189, 9.122, 13.252], [0.58, 0.2, 6.582], [6.818, 8.426, 10.863], [1.262, 1.297, 7.585], [8.175, 3.65, 8.014], [7.003, 2.709, 5.774], [9.386, 3.179, 10.375], [8.95, 8.735, 18.696], [0.353, 3.848, 6.425], [1.536, 0.612, 9.014], [5.041, 6.431, 7.492], [5.452, 0.83, 10.072], [3.737, 4.37, 6.655], [4.517, 2.918, 13.628], [5.783, 1.675, 6.084], [3.136, 2.977, 6.09], [0.275, 0.873, 11.556], [4.432, 2.27, 5.357], [3.937, 9.413, 14.668], [7.929, 3.869, 6.427], [2.876, 4.415, 10.119], [1.424, 0.22, 10.604], [6.676, 9.743, 8.041], [6.801, 7.912, 6.299], [5.627, 1.62, 7.718], [6.175, 0.134, 5.642], [5.426, 4.31, 13.732], [0.434, 5.36, 7.042], [0.163, 8.031, 6.348], [10.317, 8.509, 9.525], [0.882, 9.187, 10.53], [4.692, 2.123, 12.223], [3.408, 5.105, 11.45], [0.928, 6.899, 7.255], [2.892, 5.455, 8.832], [7.207, 5.324, 6.317], [4.168, 1.633, 10.782], [0.048, 4.121, 11.235], [7.391, 5.879, 11.029], [9.895, 5.578, 11.536], [8.691, 10.285, 20.522], [1.53, 0.084, 22.63], [10.274, 8.189, 24.64], [6.813, 4.022, 20.757], [6.234, 3.729, 15.817], [3.278, 1.5, 23.114], [3.423, 9.059, 20.144], [10.234, 1.225, 21.03], [6.779, 0.131, 24.585], [3.151, 2.143, 17.147], [10.276, 6.749, 23.117], [1.323, 0.9, 19.008], [5.214, 2.111, 14.845], [8.548, 5.117, 20.524], [5.026, 7.864, 22.827], [6.307, 8.294, 17.372], [1.478, 10.092, 20.499], [1.206, 8.421, 18.88], [5.027, 9.337, 24.215], [8.538, 5.335, 22.631], [3.277, 0.131, 24.587], [8.524, 7.861, 22.829], [10.359, 2.483, 19.359], [3.291, 1.031, 20.975], [6.751, 1.206, 20.976], [6.773, 8.19, 24.643], [5.026, 2.615, 22.823], [6.778, 5.38, 24.586], [5.027, 4.086, 24.214], [9.097, 4.892, 17.125], [3.494, 7.615, 16.994], [10.28, 5.38, 24.59], [3.277, 5.382, 24.588], [3.278, 8.191, 24.641], [8.538, 0.084, 22.631], [1.529, 5.334, 22.631], [10.279, 0.129, 24.588], [3.038, 7.389, 18.91], [10.266, 6.399, 20.955], [8.527, 2.612, 22.828], [10.233, 6.67, 17.292], [6.803, 9.238, 20.306], [8.295, 6.098, 18.791], [1.526, 7.862, 22.83], [6.819, 6.562, 20.938], [1.342, 5.195, 20.538], [3.275, 6.751, 23.116], [6.774, 6.751, 23.117], [1.527, 9.336, 24.216], [6.228, 2.541, 17.385], [5.125, 6.552, 18.906], [8.646, 1.115, 18.955], [5.032, 0.088, 22.63], [10.279, 2.94, 24.638], [8.527, 9.335, 24.216], [6.775, 2.941, 24.64], [1.53, 2.612, 22.826], [1.529, 4.085, 24.215], [7.134, 7.69, 19.045], [3.279, 2.94, 24.64], [0.096, 9.162, 16.655], [5.163, 5.262, 20.519], [6.776, 1.502, 23.115], [10.173, 3.931, 20.739], [1.965, 5.762, 18.688], [8.53, 4.086, 24.215], [5.332, 6.686, 16.609], [4.684, 3.553, 19.559], [5.03, 10.284, 20.607], [10.278, 1.499, 23.114], [5.028, 5.336, 22.629], [3.265, 6.236, 20.903], [3.856, 7.668, 12.678], [5.124, 0.261, 16.442], [5.046, 0.855, 18.96], [5.233, 7.064, 14.634], [0.35, 9.643, 13.618], [8.26, 3.21, 15.792], [7.14, 5.491, 16.47], [8.463, 3.648, 18.867], [3.234, 2.119, 19.076], [6.723, 2.512, 19.336], [7.244, 0.043, 15.908], [4.595, 4.815, 16.432], [1.818, 3.36, 19.772], [3.831, 5.672, 13.324], [9.471, 3.522, 14.134], [2.17, 4.25, 16.304], [1.683, 8.303, 14.97], [2.386, 6.082, 14.567], [1.273, 4.102, 10.211], [10.325, 4.767, 15.37], [3.064, 3.531, 13.944], [9.182, 0.685, 16.445]]}, "structure_after_r2SCAN": {"cell_angstrom": [10.5, 10.5, 30.0], "elements": "O O O O O Si Si O Si Si Si Si O O O O O O Si O O O Si O Si Si O Si Si O O O O O O Si O O O O Si O O O O Si Si Si O O O Si Si Si O O O O O O O Si O O O Si O O Si Si O O Hf O O O Hf Hf O O O O Hf O O Hf O O Hf O Hf O O O Hf O O O O O Hf Hf O O O O O O O Hf O O O O O O O Hf Hf Hf Hf O O O O O Hf O O Hf Hf O O Hf Hf O O Hf Hf O Hf Hf O O O Ac O O O O O O Zr Zr O O O Zr Zr Ac Ac O O O O Ac", "tags": "0001110111010010110000111011001110100011000101001010110000100111100011111221121121211121112222111222211222222112111211222111222222121121121112211111111111111111111111", "positions_angstrom": [[0.65, 7.372, 8.81], [7.923, 1.244, 9.039], [8.606, 9.774, 6.026], [0.173, 2.891, 17.535], [2.964, 0.548, 11.051], [7.623, 7.157, 10.139], [7.054, 9.508, 6.468], [8.604, 9.931, 12.327], [8.636, 2.661, 9.145], [7.558, 8.695, 12.401], [3.577, 5.791, 7.401], [4.921, 8.176, 13.811], [9.646, 9.429, 8.333], [1.666, 3.479, 5.474], [9.119, 7.764, 10.238], [0.365, 2.667, 7.572], [0.398, 3.395, 12.604], [8.384, 7.343, 12.879], [6.63, 6.561, 7.204], [2.725, 1.775, 7.095], [2.504, 6.864, 6.801], [7.392, 6.573, 8.648], [10.49, 7.784, 18.044], [10.443, 8.756, 21.008], [8.546, 5.839, 12.262], [6.426, 0.661, 8.776], [3.695, 2.911, 9.905], [10.013, 0.11, 12.911], [10.016, 9.482, 6.765], [9.395, 3.806, 5.701], [9.619, 1.317, 13.931], [8.31, 4.66, 13.293], [6.269, 8.96, 13.329], [0.58, 0.2, 6.582], [6.853, 8.362, 10.908], [1.262, 1.297, 7.585], [8.175, 3.65, 8.014], [7.003, 2.709, 5.774], [9.415, 3.166, 10.369], [9.1, 8.297, 18.831], [0.353, 3.848, 6.425], [1.536, 0.612, 9.014], [5.041, 6.431, 7.492], [5.451, 0.785, 10.048], [3.737, 4.37, 6.655], [4.671, 2.724, 13.667], [5.783, 1.675, 6.084], [3.136, 2.977, 6.09], [0.311, 0.798, 11.595], [4.432, 2.27, 5.357], [4.028, 9.153, 14.733], [7.929, 3.869, 6.427], [2.91, 4.378, 10.122], [1.445, 0.201, 10.609], [6.676, 9.743, 8.041], [6.801, 7.912, 6.299], [5.627, 1.62, 7.718], [6.175, 0.134, 5.642], [5.576, 4.111, 13.753], [0.434, 5.36, 7.042], [0.163, 8.031, 6.348], [10.32, 8.506, 9.529], [0.917, 9.167, 10.499], [4.797, 2.02, 12.203], [3.442, 5.012, 11.467], [0.928, 6.899, 7.255], [2.892, 5.455, 8.832], [7.207, 5.324, 6.317], [4.194, 1.6, 10.784], [0.118, 4.08, 11.226], [7.474, 5.807, 11.024], [9.982, 5.55, 11.486], [8.858, 9.797, 20.568], [1.699, -0.463, 22.701], [10.443, 7.642, 24.711], [6.977, 3.526, 20.814], [6.345, 3.415, 15.915], [3.446, 0.954, 23.185], [3.602, 8.583, 20.251], [10.414, 0.738, 21.078], [6.947, -0.416, 24.656], [3.331, 1.764, 17.206], [10.444, 6.202, 23.188], [1.511, 0.438, 19.058], [5.387, 1.858, 14.829], [8.71, 4.631, 20.59], [5.194, 7.317, 22.898], [6.429, 7.956, 17.515], [1.634, 9.621, 20.56], [1.369, 7.989, 18.988], [5.195, 8.79, 24.286], [8.706, 4.789, 22.702], [3.445, -0.415, 24.658], [8.692, 7.315, 22.9], [10.532, 2.019, 19.404], [3.467, 0.561, 21.045], [6.911, 0.72, 21.045], [6.941, 7.643, 24.714], [5.195, 2.068, 22.894], [6.947, 4.833, 24.657], [5.195, 3.54, 24.285], [9.216, 4.522, 17.213], [3.635, 7.269, 17.098], [10.448, 4.834, 24.661], [3.445, 4.835, 24.659], [3.446, 7.645, 24.712], [8.706, -0.463, 22.702], [1.698, 4.787, 22.702], [10.447, -0.417, 24.659], [3.207, 6.957, 18.998], [10.435, 5.897, 21.031], [8.696, 2.066, 22.899], [10.38, 6.296, 17.387], [6.958, 8.745, 20.431], [8.461, 5.666, 18.886], [1.695, 7.315, 22.901], [6.983, 6.056, 21.016], [1.513, 4.711, 20.604], [3.444, 6.205, 23.187], [6.943, 6.204, 23.188], [1.696, 8.79, 24.287], [6.41, 2.187, 17.437], [5.285, 6.105, 18.972], [8.792, 0.677, 19.017], [5.2, -0.459, 22.701], [10.447, 2.393, 24.709], [8.696, 8.789, 24.287], [6.944, 2.394, 24.71], [1.698, 2.066, 22.897], [1.698, 3.539, 24.286], [7.275, 7.241, 19.14], [3.448, 2.393, 24.711], [0.247, 8.823, 16.806], [5.323, 4.782, 20.577], [6.944, 0.956, 23.186], [10.343, 3.438, 20.8], [2.122, 5.337, 18.762], [8.699, 3.539, 24.286], [5.479, 6.391, 16.664], [4.844, 3.084, 19.634], [5.2, 9.825, 20.665], [10.447, 0.952, 23.185], [5.196, 4.79, 22.7], [3.433, 5.734, 20.983], [4.004, 7.432, 12.719], [5.336, -0.065, 16.473], [5.23, 0.404, 19.008], [5.371, 6.835, 14.693], [0.404, 9.562, 13.716], [8.378, 3.001, 15.8], [7.266, 5.189, 16.58], [8.633, 3.222, 18.932], [3.399, 1.652, 19.125], [6.905, 2.039, 19.398], [7.472, -0.277, 15.879], [4.728, 4.523, 16.466], [1.978, 2.916, 19.771], [3.941, 5.447, 13.398], [9.577, 3.393, 14.155], [2.291, 3.961, 16.435], [1.786, 8.078, 15.038], [2.507, 5.849, 14.63], [1.313, 4.028, 10.163], [10.471, 4.501, 15.46], [3.213, 3.315, 13.989], [9.412, 0.418, 16.42]]}, "run_times": ["melt and quench of 2 cells with the learned potential PET-MAD, 64 runs (166 atoms): 3,029 to 5,940 s each on 4 vCPUs (AMD EPYC, Intel Xeon).", "r²SCAN relaxation, 128 runs (166 atoms): 300 to 3,095 s each on 16 vCPUs (AMD EPYC, Intel Xeon).", "HSE06 single point, 4 runs (166 atoms): 790 to 1,558 s each on 16 vCPUs (AMD EPYC, Intel Xeon)."]}